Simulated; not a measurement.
{"formula": "Au3In2Si", "space_group": "Cmcm", "property": "optical response and colour of a metal", "method": {"name": "r²SCAN", "program": "dft", "known_error": "In our tests on 21 metals, its reflectance near 633 nm missed the measured one by 4 percentage points in the median, but by 19 to 28 in copper, TiN and AuAl₂, and in an earlier test by 38 in VN."}, "notes": ["The spectrum is that of independent particles, without local fields or spin–orbit coupling. The free electrons' damping isn't calculated, but taken as 0.1 eV. The transitions between bands are smeared by 0.1 eV, and their lifetimes, which would smooth peaks and dips, are left out.", "A reflectance is a flat surface's at normal incidence, and the colour is that of its mirror reflection in daylight. They and ε are means over polarisations. The film is free-standing and has that mean ε, and the sunlight is AM1.5G. The sphere is far smaller than the wavelength, and a value for a range is a mean over photon energy.", "r²SCAN puts the filled d bands of Au too high, so any transitions from them begin too low, in a true metal by some tenths of an eV.", "The lowest plasmon is taken as the first energy at which ε₁ rises through zero with an ε₂ under 2, or under 5 if that zero is sharp. The strongest peak of energy loss can lie far higher. Over 8 eV ε₁ often grazes zero, so the plasmon can be many eV wide, and another zero could have counted. Its energy hasn't been tested against measurement."], "values": {"unscreened_plasma_energy_of_free_electrons_eV": 5.7, "least_unscreened_plasma_energy_over_polarisations_eV": 5.51, "polarisation_of_plasmon_and_onset": "none, as they are those of the mean ε", "lowest_plasmon_eV": 10.6, "interband_onset_eV": null, "reflectance_percent": {"450 nm": 74, "550 nm": 75, "633 nm": 74, "650 nm": 74}, "permittivity_at_633_nm": {"ε1": -20, "ε2": 25}, "interband_ε2": {"0.5 eV": 124, "0.75 eV": 71, "1 eV": 47, "1.25 eV": 39, "1.5 eV": 34, "2 eV": 24, "3 eV": 8.7, "5 eV": 4.2}, "plasmonic_quality_−ε1/ε2_at_633_nm": 0.77, "colour_CIELAB": {"L*": 89, "a*": -1, "b*": 1, "C*": 1}, "sunlight_absorbed_by_an_opaque_piece_percent": 24, "daylight_through_a_10_nm_film_percent": 18, "width_of_hyperbolic_range_eV": 0.0, "absorption_of_a_small_sphere_in_water_um2_per_um3": {"400 to 700 nm": 11, "700 to 1350 nm": 3.0}, "mean_interband_ε2_from_800_to_2500_nm": 57}, "structure": {"cell": {"a": 12.469, "b": 6.955, "c": 5.658}, "sites": [["Au", "4a", 0, 0, 0], ["Au", "8e", 0.3632, 0, 0], ["In", "8g", 0.1812, 0.1514, 0.25], ["Si", "4c", 0, 0.689, 0.25]], "relaxed_in": "r²SCAN", "starting_structure": "a calculated one from the Alexandria database"}, "ground_state": {"method": "r²SCAN", "program": "dft", "energy_above_hull_meV_per_atom": 40, "magnetic_order": "none"}, "notes_on_the_results": {"notes": ["The free electrons' plasma energy is 5.70 eV (5.5 along a, 6.0 along b and 5.6 along c). With the transitions between bands, the lowest plasmon lies at 10.60 eV, where the mean ε₁ rises through zero and ε₂, with the free electrons' part, is 1.8.", "The mean ε₂ of the transitions between bands is already over 1 at 0.3 eV, the lowest energy that is looked at, so no onset is given. A clear window, in which it stays under 1 just above the plasmon, is looked for only where the plasmon lies under 5 eV.", "At 633 nm, by axis, ε is −26 + 24i along a, −24 + 22i along b and −8.5 + 30i along c. Depending on the polarisation, it reflects 79% along a, 78% along b and 65% along c, a contrast of 14 points.", "Between 0.5 and 5 eV, a small sphere of it in water absorbs with its most prominent peak at 4.45 eV, where its cross-section for each volume is 131 μm² per μm³ and ε is −3.3 + 3.1i for the polarisation that absorbs most. The sphere's plasmon needs ε₁ near −3.5 and a small ε₂."]}, "run_times": {"this_property": ["r²SCAN single point with independent-particle optics (12 atoms, 240 k-points, 120-point k-mesh for the optics, 159 bands, k·p interpolation between the k-points): 2.3 min on 4 vCPUs (AMD EPYC)."]}}